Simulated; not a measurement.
{"formula": "BaSrZn2Si2", "space_group": "P-3m1", "property": "electric field gradients and quadrupole couplings", "method": {"name": "r²SCAN", "program": "dft", "known_error": "In our tests on 74 crystals, 83 quadrupole couplings of various elements lay typically 10% from the measured ones, and within 25% four times in five, though small ones can be far off."}, "notes": ["The gradients are for atoms at rest. Vzz is the tensor's principal value of largest size. A coupling is the size of eQVzz/h, for the isotope's tabulated quadrupole moment Q (Stone, IAEA, INDC(NDS)-0833, 2021)."], "caution": "Some of these results are doubtful; see the notes after them.", "values": {"sites": {"Ba": {"Vzz_1e21_V_per_m2": -7.44, "asymmetry": 0.0, "isotope": "137Ba", "quadrupole_coupling_size_MHz": 42.4, "highest_NQR_line_MHz": 21.2}, "Sr": {"Vzz_1e21_V_per_m2": -1.31, "asymmetry": 0.0, "isotope": "87Sr", "quadrupole_coupling_size_MHz": 9.63, "highest_NQR_line_MHz": 1.61}, "Zn": {"Vzz_1e21_V_per_m2": 11.6, "asymmetry": 0.0, "Vzz_axis": "along c", "isotope": "67Zn", "quadrupole_coupling_size_MHz": 34.1, "highest_NQR_line_MHz": 10.2}, "Si": {"Vzz_1e21_V_per_m2": -0.87, "asymmetry": 0.0}}}, "structure": {"cell": {"a": 4.313, "c": 9.431}, "sites": [["Ba", "1a", 0, 0, 0], ["Sr", "1b", 0, 0, 0.5], ["Zn", "2d", "1/3", "2/3", 0.2631], ["Si", "2d", "1/3", "2/3", 0.7392]], "relaxed_in": "r²SCAN", "starting_structure": "a calculated one from the Open Quantum Materials Database"}, "ground_state": {"method": "r²SCAN", "program": "dft", "energy_above_hull_meV_per_atom": 0, "magnetic_order": "none"}, "notes_on_the_results": {"notes": ["At Ba, Sr and Si, a coarser mesh of k-points may change the gradient by up to a quarter, or by 0.04 × 10²¹ V/m² where it is small."]}, "run_times": {"this_property": ["r²SCAN single point with electric field gradients (6 atoms, 3,087 k-points): 10 s on 16 vCPUs (AMD EPYC).", "r²SCAN single point with electric field gradients (6 atoms, 1,575 k-points): 16 s on 4 vCPUs (AMD EPYC).", "Together these used 3.7 vCPU-minutes."]}}